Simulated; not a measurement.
{"formula": "WO3", "space_group": "Im-3", "property": "Seebeck coefficient against doping and temperature", "of": {"carriers": "holes"}, "method": {"name": "Boltzmann equation at a constant relaxation time, on r²SCAN's bands with spin–orbit coupling", "program": "The DFT code and BoltzTraP2 26.3.1", "known_error": "In our only tests with gaps over 1 eV in r²SCAN, on three oxides and TiCoSb, whose gaps reach 2.2 eV, it fell short of all 14 measured coefficients, typically by a third."}, "notes": ["BoltzTraP2 interpolated the bands from 194 k-points that symmetry leaves distinct, and misses further points near the edges by about 1 meV.", "Each mass is that of one parabolic band with as many holes and the same conductivity or Seebeck coefficient. Those are of the holes alone, and count the undoped crystal's own among them.", "While one sign of carrier conducts, the coefficient depends on how the relaxation time changes with energy, and not on its length. The second set of values has scattering in proportion to the density of states, which in doped crystals missed measurements by more, nearly always falling short, and sometimes had the wrong sign.", "Doping only moves the Fermi level in the static crystal's bands, which is crude at 10²¹ per cm³. Phonon drag and polarons are left out, and whether the crystal can be so doped or so heated isn't calculated.", "The remaining notes are on the crystal's structure and ground state.", "The gap in r²SCAN is typically 20 to 30% too narrow, by our tests.", "With spin–orbit coupling a gap in r²SCAN is usually too narrow, so it needn't be nearer the real one than the gap without."], "caution": "Some of these results are doubtful; see the notes after them.", "values": {"net_doping_per_cm3": [1e+18, 1e+19, 1e+20, 1e+21], "seebeck_coefficient_microvolt_per_K": {"300 K": [823, 625, 426, 228], "600 K": [874, 677, 479, 280], "900 K": [-236, 654, 506, 308]}, "seebeck_coefficient_with_scattering_by_density_of_states_microvolt_per_K": {"300 K": [820, 622, 425, 232], "600 K": [798, 681, 483, 284], "900 K": [-633, -26, 495, 310]}, "conductivity_over_relaxation_time_1e18_per_ohm_m_s": {"300 K": [0.0068, 0.068, 0.68, 6.9], "600 K": [0.0072, 0.072, 0.72, 7.3], "900 K": [0.028, 0.077, 0.74, 7.5]}, "undoped_seebeck_coefficient_microvolt_per_K": {"600 K": -805, "900 K": -565}, "undoped_seebeck_coefficient_with_scattering_by_density_of_states_microvolt_per_K": {"600 K": -865, "900 K": -583}, "undoped_conductivity_over_relaxation_time_1e18_per_ohm_m_s": {"600 K": 0.00074, "900 K": 0.047}, "undoped_carriers_of_each_sign_per_cm3": {"600 K": 8200000000000000.0, "900 K": 5.5e+17}, "fermi_level_below_the_valence_band_top_eV": {"300 K": [-0.18, -0.12, -0.06, 0.0], "600 K": [-0.41, -0.29, -0.17, -0.05], "900 K": [-0.63, -0.47, -0.29, -0.11]}, "conductivity_mass_in_electron_masses": {"300 K": [4.2, 4.2, 4.1, 4.1], "600 K": [3.9, 3.9, 3.9, 3.9], "900 K": [3.8, 3.8, 3.8, 3.8]}, "seebeck_mass_in_electron_masses": {"300 K": [13, 13, 13, 12], "600 K": [9.6, 9.7, 9.6, 9.3], "900 K": [8.0, 8.0, 8.0, 7.8]}, "highest_power_factor_over_relaxation_time_1e10_W_per_m_K2_s": {"300 K": 36, "600 K": 57, "900 K": 71}, "doping_at_that_power_factor_per_cm3": {"300 K": 1e+21, "600 K": 1e+21, "900 K": 1e+21}, "seebeck_coefficient_at_that_power_factor_microvolt_per_K": {"300 K": 228, "600 K": 280, "900 K": 308}, "gap_of_these_bands_eV": 1.09}, "structure": {"cell": {"a": 7.476}, "sites": [["W", "8c", 0.25, 0.25, 0.25], ["O", "24g", 0, 0.2159, 0.2802]], "relaxed_in": "r²SCAN", "starting_structure": "a calculated one from the Materials Project"}, "ground_state": {"method": "r²SCAN", "program": "dft", "energy_above_hull_meV_per_atom": 41, "magnetic_order": "none"}, "notes_on_the_results": {"notes": ["The undoped crystal's own electrons and holes change the coefficient by 10 μV/K or more up to 10¹⁹ per cm³ at 900 K, and the second set's often at heavier doping and lower temperature too. Those values, of which some even have their sign reversed, hang on the gap, and on giving electrons and holes the same relaxation time. r²SCAN usually makes a gap too narrow. HSE06 gives these bands a gap of 1.89 eV.", "The bands have a gap of 1.09 eV, against a gap of 1.28 eV without spin–orbit coupling.", "Within 0.3 eV of their top, the valence bands have maxima at H (one valley, shared by 2 bands), at H (one valley, 0.02 eV lower) and at Γ (one valley, 0.17 eV lower). Valleys with a barrier of under 15 meV between them count as one.", "The undoped values hang on the gap, and the coefficient above all on the assumption that electrons and holes have the same relaxation time. At 600 K they hold only for a perfect crystal, since a real one's defects can outnumber so few carriers. At 600 K the coefficient can be tens of μV/K off, since the sums count no state over 18 kT from the Fermi level. At 300 K the gap is too wide for the sums to give them.", "The highest power factor is sought among the dopings of 10¹⁷ to 10²¹ per cm³ that give the coefficient the carriers' own sign, and leave the Fermi level within 0.5 eV of the gap. At 300, 600 and 900 K it is still rising at one of those limits.", "The remaining notes are on the crystal's structure and ground state.", "The crystal lies 41 meV per atom above another structure of this formula, a measured one (COD 2106293) in space group P-1."]}, "run_times": {"this_property": ["r²SCAN+SOC single point with band energies, 4 runs (16 atoms, 4×4×4 k-mesh): from 7 s (bands at 11 k-points) to 27 s (bands at 90 k-points) on 16 vCPUs (AMD EPYC), summing to 65 s.", "BoltzTraP2, band interpolation and Boltzmann transport (16 atoms, 15 bands, 194 irreducible k-points): 9 s on 4 vCPUs (AMD EPYC).", "BoltzTraP2, band interpolation and search for valleys (16 atoms, 15 bands, 194 irreducible k-points): 6 s on 4 vCPUs (AMD EPYC).", "Together these used 18 vCPU-minutes."]}}